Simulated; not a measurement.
{"formula": "WPd12Sn3", "space_group": "P4/mmm", "property": "plasma frequency and Fermi velocity", "method": {"name": "r²SCAN", "program": "The DFT code and BoltzTraP2 26.3.1", "known_error": "In our tests on 28 metals, its plasma frequencies missed the measured ones by 13% in the median and were mostly too high, most of all in the magnets Fe and FeSn, at 1.7 and 2.6 times the measured."}, "notes": ["BoltzTraP2 interpolated the bands from 225 irreducible k-points. The sums over the Fermi surface are at 300 K, without spin–orbit coupling. The plasma frequency is Drude's, unscreened. All electrons are taken to have one mean free path λ, which isn't calculated. Correlations that make electrons heavier are left out.", "These are the figures of the magnetic order that is given, and can change much with that order.", "The remaining notes are on the crystal's structure and ground state.", "The magnetic orders were compared without spin–orbit coupling, which is strong on W, and can change which is lowest.", "r²SCAN can give a metal moments that are too large, or that the real one lacks, and can choose the wrong order."], "caution": "The crystal's structure or ground state is in some doubt; see the notes after the results.", "structure": {"cell": {"a": 3.97, "c": 15.981}, "sites": [["W", "1a", 0, 0, 0], ["Pd", "1c", 0.5, 0.5, 0], ["Pd", "1d", 0.5, 0.5, 0.5], ["Pd", "2h", 0.5, 0.5, 0.2443], ["Pd", "4i", 0, 0.5, 0.1168], ["Pd", "4i", 0, 0.5, 0.3734], ["Sn", "1b", 0, 0, 0.5], ["Sn", "2g", 0, 0, 0.2513]], "relaxed_in": "r²SCAN", "starting_structure": "a calculated one from the Alexandria database"}, "values": {"plasma_frequency_eV": 2.5, "rms_fermi_velocity_1e5_m_per_s": 3.4, "resistivity_times_mean_free_path_1e-16_ohm_m2": 28.8, "lowest_plasma_frequency_eV": 1.65, "highest_plasma_frequency_eV": 2.83, "resistivity_times_mean_free_path_along_best_axis_1e-16_ohm_m2": 22.9, "resistivity_times_mean_free_path_along_worst_axis_1e-16_ohm_m2": 60.5, "spin_polarisation_of_current_percent": 18}, "ground_state": {"method": "r²SCAN", "program": "dft", "energy_above_hull_meV_per_atom": 43, "magnetic_order": "ferromagnetic", "kind_of_order_is_decided_in_this_method": false}, "notes_on_the_results": {"notes": ["The plasma frequency is 2.83 eV in the ab plane and 1.65 along c, with a root mean square of 2.50.", "The resistivity times λ is 22.9 × 10⁻¹⁶ Ω m² in the ab plane and 60.5 along c, with a harmonic mean of 28.8.", "The mean plasma frequency is 1.92 eV for the majority spin and 1.61 eV for the minority spin, which add in squares. In these sums the two spins have 0.23 and 0.09 states per eV and atom, with root-mean-square velocities of 3.09 and 4.05 × 10⁵ m/s. With one relaxation time, the current's spin polarisation is 18%, in favour of the majority spin.", "The remaining notes are on the crystal's structure and ground state.", "The magnetic order is undecided, since the lowest states are too close to rank with confidence."]}, "run_times": {"this_property": ["r²SCAN single point with band energies, 7 runs (16 atoms, 1,152 k-points, spin-polarised): from 50 s (bands at 44 k-points) to 2.6 min (bands at 225 k-points) on 16 vCPUs, summing to 12 min.", "BoltzTraP2, band interpolation and Boltzmann transport, 3 runs (16 atoms): from 4 s (21 bands, 44 irreducible k-points) to 5 s (20 bands, 225 irreducible k-points) on 4 vCPUs (AMD EPYC), summing to 14 s.", "Together these used 3.1 vCPU-hours."]}}